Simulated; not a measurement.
{"formula": "BaLaMnSnO6", "space_group": "Cm", "property": "orbital make-up of the electronic states", "method": {"name": "r²SCAN+U (U = 1.7 eV on Mn), with Löwdin's projections of the states", "program": "our DFT code", "known_error": "In our tests on eleven compounds of Cr to Ni, VASP's U, which acts on other orbitals than our DFT code's, gave the d states 1 to 9 points more of the valence edge, in one made the lowest empty state another band's, and moved the d states' centre up by up to 0.4 eV and the anion's p down by up to 0.6 in the five where those were compared, while another choice of orbitals often changes a share by 10 to 60% of itself."}, "notes": ["Our DFT code projects the states on free atoms' orbitals, made orthogonal by Löwdin's method, and our own script averages over energy, so counts and shares are approximate.", "A shell's centre is the mean energy of the middle 80% of its filled states, over all its element's atoms, and its marks are the means around their 10% and 90% points. Its count includes its share of the bonds, so a formally empty shell has one too.", "What a shell has below the lowest energy that is counted, as in the 2s bands of N, O and F, is left out, so its count can be short.", "Energies are from the valence-band top, and states are counted down to −12 eV, or −17 for Ba 5p and Sn 5s. A shell may have gaps between its marks, so its centre is a mean and needn't be a level. Weight in a distant band can pull a mark far out, and the centre too.", "The U lowers the filled states of the shell that it acts on and raises the empty ones, so these figures depend on its size.", "The shares of the highest filled and the lowest empty state are means over any states that are degenerate with them. Those within 0.3 eV can differ, since a flatter band nearby can outweigh that state.", "The rest of the states lies in shells that aren't named, such as most elements' outer s, or in no orbital, as between the atoms. Most metals' empty p shells aren't projected on, so their neighbours' counts and shares take in part of that weight.", "The empty d shell of Ba is projected on for the shares, and not for the counts.", "The d shells of Ba and La are wide enough to take in part of the neighbours' states, so their weight in the filled states can be too high.", "The f shell of La is empty in the free atom, so its count is mixed in from other states, and its weight in the filled states depends much on the projection.", "These states are calculated without spin–orbit coupling, which would split Ba 5p and Sn 5p.", "The remaining notes are on the crystal's structure and ground state.", "In our tests on oxides, the gap in r²SCAN with a U missed measured ones by 0.5 eV on average, and was about as often too wide as too narrow.", "r²SCAN+U can choose the wrong magnetic order, or give one to a crystal that really has none."], "caution": "The crystal's structure or ground state is in some doubt; see the notes after the results.", "values": {"filled_shells": {"Ba 5p": {"electrons_per_atom": 5.9, "centre_eV": -11.05, "lower_mark_eV": -11.3, "upper_mark_eV": -9.1}, "La 5d": {"electrons_per_atom": 1.2, "centre_eV": -3.4, "lower_mark_eV": -5.9, "upper_mark_eV": -2.0}, "La 4f": {"electrons_per_atom": 0.2, "centre_eV": -2.67, "lower_mark_eV": -5.0, "upper_mark_eV": -1.6}, "Mn 3d": {"electrons_per_atom": 4.9, "centre_eV": -3.89, "lower_mark_eV": -5.6, "upper_mark_eV": -1.3}, "Sn 5s": {"electrons_per_atom": 0.6, "centre_eV": -7.57, "lower_mark_eV": -8.0, "upper_mark_eV": -4.9}, "Sn 5p": {"electrons_per_atom": 0.9, "centre_eV": -4.94, "lower_mark_eV": -6.3, "upper_mark_eV": -2.6}, "O 2p": {"electrons_per_atom": 5.1, "centre_eV": -3.01, "lower_mark_eV": -5.7, "upper_mark_eV": -1.5}}, "shares_within_0.3_eV_of_the_valence_band_top_percent": {"O 2p": 56, "Mn 3d": 36, "La 5d": 1, "Sn 5p": 1, "the rest": 5}, "shares_within_0.3_eV_of_the_conduction_band_bottom_percent": {"Mn 3d": 49, "O 2p": 36, "Sn 5s": 5, "Sn 5p": 1, "La 4f": 1, "the rest": 8}, "shares_of_the_highest_filled_state_percent": {"O 2p": 59, "Mn 3d": 34, "La 5d": 2, "the rest": 4}, "shares_of_the_lowest_empty_state_percent": {"Mn 3d": 47, "O 2p": 35, "Sn 5s": 8, "La 4f": 1, "the rest": 9}, "other_spins_edge_below_the_valence_band_top_eV": 1.21, "other_spins_edge_above_the_conduction_band_bottom_eV": 1.78, "top_and_bottom_have_opposite_spins": false}, "structure": {"cell": {"a": 10.02, "b": 5.616, "c": 5.641, "beta": 122.98}, "sites": [["Ba", "2a", 0, 0, 0], ["La", "2a", 0.495, 0, 0.4756], ["Mn", "2a", 0.7513, 0, 0.2525], ["Sn", "2a", 0.2482, 0, 0.7442], ["O", "2a", 0.0096, 0, 0.5492], ["O", "2a", 0.4839, 0, 0.89], ["O", "4b", 0.2105, 0.2702, 0.4616], ["O", "4b", 0.2858, 0.244, 0.0557]], "relaxed_in": "r²SCAN+U (U = 1.7 eV on Mn)", "starting_structure": "a calculated one from the Alexandria database"}, "ground_state": {"method": "r²SCAN+U", "program": "our DFT code", "energy_above_hull_meV_per_atom": 61, "magnetic_order": "ferromagnetic"}, "notes_on_the_results": {"notes": ["The highest energy at which Ba 5p holds most of the states is −10.69 eV, and the next band begins 2.35 eV above that.", "The remaining notes are on the crystal's structure and ground state.", "The gap depends on the magnetic order: on the k-points of the final runs in r²SCAN+U, an order with opposed spins at +3.3 meV per Mn has a gap about 0.4 eV wider than the given order's.", "The electrons with a U may settle in several states, and this is the lowest that a search found in this cell."]}, "run_times": {"this_property": ["Our DFT code, r²SCAN+U single point with density of states, 2 runs (10 atoms, 294 k-points, 2,028-point k-mesh for the density of states, spin-polarised): 96 s to 1.8 min each on 16 vCPUs (AMD EPYC).", "Of these, the runs added for the analysis of the shells (methods run: r²SCAN+U) used 28 vCPU-minutes.", "Of these, the runs added for the analysis of the band edges (methods run: r²SCAN+U) used 26 vCPU-minutes.", "A calculation may also rest on runs that weren't added for it."]}}